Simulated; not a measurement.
{"formula": "Ba6BiSe4", "space_group": "Cmcm", "property": "surface energy and work function", "of": {"face": "(1 0 0)", "termination": "0.5 Bi (out of Ba6BiSe4), with Ba6Bi0.5Se4 (out of Ba6BiSe4) at 2.39 Å and Ba6BiSe4 at 4.77 Å beneath it as cut"}, "method": {"name": "r²SCAN+rVV10 on a slab", "program": "dft", "known_error": "In our r²SCAN tests on four faces of Fe and Ni, work functions were 0.25 to 1.0 eV too low, and Fe's mean surface energy matched measurement; other magnets' are untested."}, "notes": ["The slab was started in the crystal's magnetic order, and no other was tried at the face.", "The surface stress is rough: in our test on one face of a metal, it went from 0.8 to 1.9 N/m with the mesh and the thickness.", "The cut isn't flat, but goes round some atoms.", "The slab is bare and stoichiometric. A learned potential (PET-OMat) chose its cut and starting positions, from which r²SCAN+rVV10 relaxed it, with its middle held. A reconstruction may have been missed, and no other thickness was tried.", "The values leave out spin–orbit coupling.", "The remaining notes are on the crystal's structure and ground state.", "r²SCAN+rVV10 can give a metal moments that are too large, or that the real one lacks, and can choose the wrong order."], "caution": "The crystal's structure or ground state is in some doubt; see the notes after the results.", "structure": {"cell": {"a": 4.77, "b": 15.32, "c": 23.694}, "sites": [["Ba", "4a", 0, 0, 0], ["Ba", "4c", 0, 0.1705, 0.25], ["Ba", "8f", 0, 0.2724, 0.5854], ["Ba", "8f", 0, 0.4559, 0.1643], ["Bi", "4c", 0, 0.8404, 0.25], ["Se", "8f", 0, 0.0926, 0.1227], ["Se", "8f", 0, 0.3621, 0.0412]], "relaxed_in": "r²SCAN+rVV10", "starting_structure": "a calculated one from the Alexandria database", "slab": {"atoms": 110, "thickness_A": 11.9, "surface_cell": {"a": 15.32, "b": 23.69, "gamma": 90.0}}}, "values": {"surface_energy_J_per_m2": 0.8, "work_function_eV": 2.8, "tensile_surface_stress_averaged_over_directions_N_per_m": 0.2, "outer_atoms_move_out_from_slab_middle_A": {"Bi": -0.21}}, "ground_state": {"method": "r²SCAN+rVV10", "program": "dft", "energy_above_hull_meV_per_atom": 32, "magnetic_order": "ferromagnetic", "kind_of_order_is_decided_in_this_method": false}, "notes_on_the_results": {"notes": ["The cut breaks 8.8 Ba–Se (3.28 to 3.33 Å) and 3.3 Ba–Bi (3.53 to 3.60 Å) bonds per nm², besides 1.1 Ba–Bi (4.27 Å) contacts, for the two new faces together.", "Another cut of this face gives 0.72 J/m².", "The remaining notes are on the crystal's structure and ground state.", "The magnetic order is undecided, since a rougher run with opposed spins, which are slight within the atomic spheres, ended near or below parallel spins and wasn't followed up.", "The ground state's bands, in r²SCAN+rVV10, touch or overlap only slightly, and that functional can close a real gap.", "Spin–orbit coupling takes the ground state's density of states at the Fermi level from 0.12 to 0.09 per eV per atom."]}, "run_times": {"this_property": ["The learned potential PET-OMat, first guess at the structure, which DFT may not use (22 atoms): 9 s on 4 vCPUs (Intel Xeon).", "The learned potential PET-OMat, screening and relaxations of candidate slabs, 4 runs: from 12 s (at most 96 atoms) to 4.0 min (at most 96 atoms, 13 faces) on 16 vCPUs, summing to 7.9 min.", "r²SCAN+rVV10 relaxation in a fixed cell, 3 runs (spin-polarised, cell with vacuum, 5 steps): from 83 s (22 atoms, 64 k-points) to 6.8 min (44 atoms, 24 k-points) on 16 vCPUs, summing to 12 min.", "r²SCAN+rVV10 relaxation in a fixed cell, 2 runs (110 atoms, 6 k-points, spin-polarised, cell with vacuum): 9.4 min (6 steps) and 9.7 min (11 steps) on 32 vCPUs (Intel Xeon).", "r²SCAN+rVV10 single point, 7 runs (spin-polarised): from 91 s (22 atoms, 342 k-points) to 12 min (22 atoms, 336 k-points) on 16 vCPUs, summing to 35 min.", "r²SCAN+rVV10 single point, 2 runs (110 atoms, 12 k-points, spin-polarised, cell with vacuum): 4.7 to 9.3 min each on 32 vCPUs (Intel Xeon).", "Together these used 32 vCPU-hours.", "These runs were for 5 cuts of its faces together."]}}